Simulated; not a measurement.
{"formula": "PrOBr", "space_group": "P4/nmm", "property": "point defect", "of": {"defect": "O vacancy"}, "method": {"name": "HSE06 supercell at one k-point, with the atoms held where r²SCAN+rVV10 left them after a search in PBEsol, and corrected for its size", "program": "VASP 6.6.1, with our DFT code for the band gap and the permittivities, and pydefect 0.10.1 for the correction", "known_error": "Seven anion vacancies' levels were 0.5 eV from measured ones on average."}, "notes": ["Charges from +2 to 0 were calculated, in a supercell of 48 atoms whose images lie 11.0 Å apart. There, at one mean-value k-point, away from Γ, VASP relaxed six defect structures with PBEsol, and then, with r²SCAN+rVV10, the best at each charge that the defect held. A relaxation stops, often at its first step in the second functional, once it is predicted to gain under 4 meV more in the first or 8 meV in the second, and that gain is counted. One that runs out of steps may have up to 50 meV left. The size correction (after Kumagai and Oba) uses a static permittivity of 10.6 to 13.8 by axis.", "The remaining notes are on the crystal's structure and ground state.", "Pr is calculated as trivalent, with its 4f electrons held in the core, so their moment and levels are left out. Its PAW file is pslibrary's, regenerated with an added f projector that was set by agreement with VASP.", "Pr's filled 4f level can really lie above the anions' bands, and narrow the gap greatly.", "The gap in r²SCAN+rVV10 is usually too narrow, unless a real 4f level lies inside it."], "caution": "Some of these results are doubtful; see the notes after them.", "values": {"host_band_gap_eV": 5.53, "stable_charges": [2, 1, 0], "further_charges_may_be_stable": true, "transition_levels": [{"charges": "+2/+1", "above_valence_band_eV": 2.61, "below_conduction_band_eV": 2.91}, {"charges": "+1/0", "above_valence_band_eV": 3.57, "below_conduction_band_eV": 1.96}]}, "structure": {"origin_choice": 2, "cell": {"a": 4.107, "c": 7.364}, "sites": [["Pr", "2c", 0.25, 0.25, 0.1613], ["O", "2a", 0.75, 0.25, 0], ["Br", "2c", 0.25, 0.25, 0.636]], "relaxed_in": "r²SCAN+rVV10", "starting_structure": "a measured one from the Crystallography Open Database"}, "ground_state": {"method": "r²SCAN+rVV10", "program": "our DFT code", "energy_above_hull_meV_per_atom": 0, "magnetic_order_without_4f_moments": "none"}, "notes_on_the_results": {"notes": ["VASP then ran HSE06 on three of the defect's structures and on the perfect cell, with the atoms held. Those are the states that were stable in r²SCAN or might become so, and the hybrid hasn't tested any other charge. The valence-band top is the perfect cell's highest level, moved by r²SCAN's step from its k-point to the true top, and the gap of 5.5 eV is HSE06's by our DFT code. The 4f electrons of Pr are held in the core, so any band edge, level or trapping that they would bring is left out.", "As the Fermi level rises through the gap, the defect's charge goes from +2 to +1, then 0. (+2/+1) lies 2.61 eV above the valence-band top and 2.91 eV below the conduction-band bottom. (+1/0) lies 3.57 eV above the valence-band top and 1.96 eV below the conduction-band bottom. No negative state was found to be stable in the gap.", "Counting from the valence-band top, the study from r²SCAN+rVV10's energies, in the same gap, has (+2/+1) at 2.60 eV; (+1/0) at 3.66 eV.", "At a charge of +2, its 4 nearest Pr (at first 2.37 Å away) move about 0.25 Å outwards. At a charge of +1, with one unpaired electron and 88% of the atoms' spin on four Pr, its 4 nearest Pr (at first 2.37 Å away) move about 0.1 Å outwards. At a charge of 0, its 4 nearest Pr (at first 2.37 Å away) move about 0.05 Å outwards.", "No run was made at a negative charge, since the search stops where PBEsol shows no level of the defect's own for more electrons, so such a state isn't ruled out.", "HSE06 often makes so wide a gap too narrow, by a few tenths of an eV or, in the widest, by over 2 eV, so levels may lie further from one edge or both than is given, and one just inside the true gap may be missed."]}, "run_times": {"this_property": ["Our DFT code, r²SCAN single point, 2 runs (6 atoms): 6 s (64 k-points) and 9 s (294 k-points) on 4 vCPUs (AMD EPYC).", "Our DFT code, r²SCAN single point with band energies, 3 runs (6 atoms): from 5 s (144 k-points, bands at 4 k-points) to 8 s (64 k-points, bands at 66 k-points) on 4 vCPUs (AMD EPYC), summing to 20 s.", "Our DFT code, HSE06 single point with band energies (6 atoms, 75 k-points, bands at 3 k-points): 34 s on 16 vCPUs (AMD EPYC).", "Our DFT code, r²SCAN DFPT Γ-point phonons, permittivity and Born charges with their ground state (6 atoms, 64 k-points, 64-point k-mesh for the field's response in a reduced basis, 288-point k-mesh for the sum of the electric susceptibility): 91 s on 4 vCPUs (AMD EPYC).", "pydefect, finite-size charge corrections, 8 runs: 2 to 3 s each on 4 vCPUs (AMD EPYC), summing to 21 s.", "Its runs, timed or not, include those on the perfect crystal, and the semilocal search for the defect's structures."]}}